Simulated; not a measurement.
{"formula": "SrNiRu2O8", "space_group": "C2/m", "property": "lattice thermal conductivity", "of": {"temperature_K": 300}, "method": {"name": "harmonic phonons by finite displacements in r²SCAN+U", "program": "Our DFT code for the forces and phonopy 4.13 for the interpolation, with our own scripts for the force constants and sums", "known_error": "In our tests of r²SCAN, 11 of 136 crystals with a measured structure had an imaginary mode, and in 7 crystals whose lowest mode was at 20i to 73i cm⁻¹, VASP's lay within 9 cm⁻¹ of it."}, "notes": ["Wavevectors q are in the reciprocal axes of the conventional cell.", "The remaining notes are on the crystal's structure and ground state.", "r²SCAN+U can choose the wrong magnetic order, or give one to a crystal that really has none."], "caution": "Some of these results are doubtful; see the notes after them.", "structure": {"cell": {"a": 8.348, "b": 5.755, "c": 7.321, "beta": 94.07}, "sites": [["Sr", "2a", 0, 0, 0], ["Ni", "2c", 0, 0, 0.5], ["Ru", "4i", 0.3792, 0, 0.7126], ["O", "4i", 0.2374, 0, 0.5249], ["O", "4i", 0.2962, 0, 0.9275], ["O", "8j", 0.0051, 0.2391, 0.2926]], "relaxed_in": "r²SCAN+U (U = 2.4 eV on Ni)", "starting_structure": "a calculated one from the Alexandria database"}, "values": {"conductivity_W_per_m_K": null}, "ground_state": {"method": "r²SCAN+U", "program": "our DFT code", "energy_above_hull_meV_per_atom": 102, "magnetic_order": "antiferromagnetic"}, "notes_on_the_results": {"notes": ["No conductivity was calculated, since the Boltzmann equation needs every phonon to be real.", "There are imaginary modes at 5 of the 6 wavevectors that were calculated. The lowest calculated mode is 82i cm⁻¹ at q = (0, 0, 1/2). It has 59% of its kinetic energy on O and 41% on Sr, and moves the atoms mostly along b. O moves furthest. So the crystal would distort at 0 K, unless zero-point motion prevents it. Heat can make such a structure stable, which harmonic phonons can't show.", "The remaining notes are on the crystal's structure and ground state.", "The crystal has moments on Ru, which has no U, and in our tests on such compounds the gap in r²SCAN+U was typically a third of HSE06's.", "The ground state leaves out spin–orbit coupling, which is strong on Ru, and can change or remove the moments, and with them the order and any gap."]}, "run_times": {"this_property": ["Our DFT code, r²SCAN+U single point, 101 runs (spin-polarised): from 58 s (24 atoms, 192 k-points) to 5.5 min (48 atoms, 96 k-points) on 16 vCPUs (AMD EPYC), summing to 5.0 h.", "Our DFT code, PBEsol+U single point, 4 runs (24 atoms, spin-polarised): from 12 s (16 k-points, light settings) to 27 s (30 k-points) on 4 vCPUs (AMD EPYC), summing to 75 s.", "Our DFT code, PBEsol+U single point, 2 runs (24 atoms, spin-polarised): 17 s (128 k-points) and 17 s (120 k-points) on 16 vCPUs (AMD EPYC).", "Our DFT code, PBEsol+U search for the lowest filling of the orbitals, 2 runs (24 atoms, 9 k-points, spin-polarised, light settings): 10 to 34 s each on 4 vCPUs (AMD EPYC).", "Our DFT code, PBEsol+U relaxation (24 atoms, 50 k-points, spin-polarised, 7 steps): 23 s on 16 vCPUs (AMD EPYC).", "Our DFT code, PBEsol+U single point with band energies, 2 runs (24 atoms, 120 k-points, spin-polarised): 22 s (bands at 21 k-points) and 40 s (bands at 127 k-points) on 16 vCPUs (AMD EPYC).", "Our DFT code, PBEsol+U DFPT permittivity and Born charges with their ground state (24 atoms, 120 k-points, further k-points of its own for the field's response, spin-polarised): 2.5 min on 16 vCPUs (AMD EPYC).", "phonopy, phonon spectrum and thermal properties from given force constants (12 atoms): 3 s on 4 vCPUs (AMD EPYC).", "phonopy, phonon density of states from given force constants (12 atoms): 2 s on 4 vCPUs (AMD EPYC).", "Together these used 82 vCPU-hours."]}}